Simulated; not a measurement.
{"formula": "CaCu5Al7", "space_group": "Imm2", "property": "surface energy and work function", "of": {"face": "(0 1 0)", "terminations": ["CaCuAl3, with Al at 1.32 Å beneath it as cut", "Al, with Al at 0.53 Å and 4 Cu at 0.86 Å beneath it as cut"]}, "method": {"name": "r²SCAN on a slab", "program": "dft", "known_error": "In our r²SCAN tests, work functions were 0.2 eV too low on average and up to 0.7 (37 faces of 16 crystals), and five elements' mean surface energies within 21% of measurement; compounds' are untested."}, "notes": ["The surface stress is rough: in our test on one face of a metal, it went from 0.8 to 1.9 N/m with the mesh and the thickness.", "The slab's two sides differ, so its energy and stress are their means, and any pair of numbers is in the order of the terminations.", "The slab is bare and stoichiometric. A learned potential (PET-OMat) chose its cut and starting positions, from which r²SCAN relaxed it, with its middle held. A reconstruction may have been missed, and no other thickness was tried."], "values": {"mean_surface_energy_J_per_m2": 1.3, "work_function_eV": [3.97, 4.31], "mean_tensile_surface_stress_averaged_over_directions_N_per_m": 1.7, "outer_atoms_move_out_from_slab_middle_A": [{"Ca": 0.21, "Al": {"least": -0.07, "greatest": 0.14}, "Cu": -0.12}, {"Al": -0.13}]}, "structure": {"cell": {"a": 5.082, "b": 8.704, "c": 8.655}, "sites": [["Ca", "2a", 0, 0, 0], ["Cu", "2b", 0, 0.5, 0.274], ["Cu", "8e", 0.2486, 0.2523, 0.7499], ["Al", "2a", 0, 0, 0.3517], ["Al", "2a", 0, 0, 0.6561], ["Al", "2b", 0, 0.5, 0.7303], ["Al", "4d", 0, 0.2882, 0.4946], ["Al", "4d", 0, 0.3484, 0.0099]], "relaxed_in": "r²SCAN", "starting_structure": "a calculated one from the Alexandria database", "slab": {"atoms": 39, "thickness_A": 13.1, "surface_cell": {"a": 5.08, "b": 8.65, "gamma": 90.0}}}, "ground_state": {"method": "r²SCAN", "program": "dft", "energy_above_hull_meV_per_atom": 0, "magnetic_order": "none"}, "notes_on_the_results": {"notes": ["The cut breaks 20.5 Al–Al (2.64 to 3.17 Å), 18.2 Cu–Al (2.50 to 2.66 Å), 9.1 Ca–Cu (3.31 to 3.33 Å), 6.8 Ca–Al (3.03 to 3.14 Å) and 4.5 Cu–Cu (2.55 Å) bonds per nm², for the two new faces together.", "Another cut of this face gives 1.37 J/m², as the mean of its two sides."]}, "run_times": {"this_property": ["The learned potential PET-OMat, first guess at the structure, which DFT may not use (13 atoms): 11 s on 4 vCPUs (AMD EPYC).", "The learned potential PET-OMat, screening and relaxations of candidate slabs, 4 runs (at most 112 atoms): from 47 s (1 face) to 3.7 min (12 faces) on 16 vCPUs, summing to 6.7 min.", "r²SCAN relaxation in a fixed cell, 6 runs (cell with vacuum): from 47 s (39 atoms, 36 k-points, 4 steps) to 7.6 min (78 atoms, 20 k-points, 6 steps) on 16 vCPUs, summing to 15 min.", "r²SCAN single point, 11 runs: from 20 s (13 atoms, 11×11×11 k-mesh) to 6.9 min (78 atoms, 45 k-points, cell with vacuum) on 16 vCPUs, summing to 20 min.", "Together these used 11 vCPU-hours.", "These runs were for 6 cuts of its faces together."]}}